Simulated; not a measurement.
{"formula": "HfH2", "space_group": "I4/mmm", "property": "relaxed structure and formation energy", "method": {"name": "r²SCAN", "program": "dft", "known_error": "On compounds other than oxides and halides in our tests, it missed measured formation enthalpies by 0.06 eV per atom and volumes by 1.6% on average. Its competing phases and elements may have used any of our builds. Put on one zero, their energies agreed within 0.13 meV per atom in nine of ten, but about one magnetic run in fifty ended in another state."}, "notes": ["A learned potential took the relaxation's first steps, and DFT finished it. No distortion of lower symmetry was looked for, except any that an order of spins or orbitals brings, so the crystal may be unstable against one.", "The values with spin–orbit coupling rest on a further run, with no atom moved. All the others leave it out.", "The hull is built from a list of measured and predicted phases of these elements, in the same method. Most of those were relaxed by a learned potential and then loosely by DFT, which in a few left the potential's cell as it was.", "In our tests the cohesive energies of 22 transition metals missed by 0.4 eV per atom on average, and a compound carries its elements' errors in proportion.", "The states at the Fermi level are averaged over about 0.1 eV.", "The formation energy leaves out zero-point energy, which matters with so much hydrogen.", "The formation energy is relative to hcp Hf and H₂ molecules."], "structure": {"cell": {"a": 3.465, "c": 4.308}, "sites": [["Hf", "2a", 0, 0, 0], ["H", "4d", 0, 0.5, 0.25]], "relaxed_in": "r²SCAN", "before_relaxation": {"source": "a measured one from the Crystallography Open Database", "space_group": "I4/mmm", "cell": {"a": 3.478, "c": 4.361}, "sites": [["Hf", "2a", 0, 0, 0], ["H", "4d", 0, 0.5, 0.25]]}}, "values": {"formation_energy_eV_per_atom": -0.534, "energy_above_hull_meV_per_atom": 0, "cohesive_energy_eV_per_atom": 4.21, "band_gap_eV": 0.0, "states_at_fermi_level_per_eV_per_atom": 0.16, "unenhanced_sommerfeld_coefficient_mJ_per_K2_per_mol_of_atoms": 0.37, "density_g_per_cm3": 11.59, "volume_Å3_per_atom": 8.62, "magnetic_order": "none", "formation_energy_with_spin_orbit_eV_per_atom": -0.537, "band_gap_with_spin_orbit_eV": 0.0, "states_at_fermi_level_with_spin_orbit_per_eV_per_atom": 0.14, "dimensions_of_bonding": 3, "is_polar": false, "nearest_neighbours_Å": {"Hf–H": 2.04}, "neighbours": {"Hf": "8 H at 2.04 Å and 12 Hf (8 at 3.26 and 4 at 3.46 Å) [HfH₈ cube]", "H": "4 Hf at 2.04 Å"}, "lowest_mixture_of_other_formulas": [{"formula": "Hf7H16", "space_group": "Fm-3m", "share_of_atoms": 0.511, "formation_energy_eV_per_atom": -0.492, "structure_is_from": "our own calculations"}, {"formula": "Hf4H7", "space_group": "P-43m", "share_of_atoms": 0.489, "formation_energy_eV_per_atom": -0.524, "structure_is_by_analogy": true}], "energy_above_that_mixture_meV_per_atom": -26}, "measured": ["Measured at an unlisted temperature: a = 3.478 Å and c = 4.361 Å (Sidhu, Acta Crystallographica 7, 447, 1954; COD 2310961). The relaxed volume is 1.9% smaller.", "Measured: density 11.37 g/cm³ (tetragonal, 298 K).", "Measured: density 11.4 g/cm³ (tetragonal, 298 K).", "Measured: formation enthalpy -132 kJ/mol, or -0.456 eV/atom.", "Measured: formation enthalpy -142 kJ/mol, or -0.4906 eV/atom (H2 reaction calorimetry at 334 K).", "Measured: formation enthalpy -133 kJ/mol (298 K).", "Measured: volume 8.79 Å³/atom (diffraction).", "Measured: volume 8.77 Å³/atom (diffraction)."], "notes_on_the_results": {"notes": ["Through its 8 H, Hf shares edges with 12 Hf.", "Another structure of this formula, one built by analogy with a form of ZrH₂, in space group Fm-3m, lies 13 meV per atom above the crystal.", "The relaxed crystal is itself among the listed phases, one from the Materials Project, and the Materials Project or the COD lists a sample in its space group.", "No lower state came from starting with parallel spins.", "Its electrons could fill whole bands, but these overlap the next by at least 1.21 eV."]}, "run_times": {"relaxation_and_ground_state": ["r²SCAN single point, 4 runs (3 atoms): from 4 s (7×7×7 k-mesh, spin-polarised) to 6 s (11×11×11 k-mesh, spin-polarised, light settings) on 4 vCPUs (AMD EPYC), summing to 20 s.", "r²SCAN relaxation (3 atoms, 11×11×11 k-mesh, 6 steps): 6 s on 4 vCPUs (AMD EPYC).", "r²SCAN relaxation (3 atoms, 20×20×20 k-mesh, 6 steps): 8 s on 16 vCPUs (AMD EPYC).", "r²SCAN single point with band energies (3 atoms, 12×12×12 k-mesh, bands at 641 k-points): 7 s on 4 vCPUs (AMD EPYC).", "r²SCAN single point with density of states (3 atoms, 18×18×18 k-mesh): 8 s on 4 vCPUs (AMD EPYC).", "r²SCAN+SOC single point with density of states (3 atoms, 18×18×18 k-mesh): 8 s on 16 vCPUs (Intel Xeon).", "Together these used 7.0 vCPU-minutes."]}}